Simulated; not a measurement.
{"material": "amorphous Fe₇₉B₈P₇Co₆", "nominal_atomic_percent": {"B": 8.0, "Co": 6.0, "Fe": 79.0, "P": 7.0}, "how_its_cells_were_made": "The learned potential PET-OMat-S 1.0 cooled 4 melts of about 100 atoms (starting temperature 2400 to 2600 K) at 65 to 71 K/ps, with its pressure corrected to DFT's, to 45% of their starting temperature, and then to 300 K in a few ps. VASP, in r²SCAN at one k-point, with collinear spin from a ferromagnetic start, then relaxed each glass's atoms and volume at 0 K. So fast a quench leaves more disorder than a real glass has, and the composition may really crystallise or unmix.", "cell": "Number 2 of 4. One cell's values scatter about the glass's.", "atoms_in_the_cell": {"B": 9, "Co": 6, "Fe": 80, "P": 7}, "structure": {"method": "A learned potential's quench, relaxed in r²SCAN by VASP.", "cubic_cell_side_angstrom": 10.484, "positions_angstrom": {"B": [[9.88, 10.17, 6.97], [7.39, 5.23, 2.51], [4.68, 5.74, 5.26], [6.46, 7.77, 7.3], [1.03, 1.89, 3.29], [10.3, 9.49, 3.3], [4.14, 2.31, 4.74], [3.73, 3.51, 1.73], [4.34, 4.88, 8.29]], "Co": [[6.2, 4.35, 4.97], [9.55, 0.18, 0.85], [4.8, 8.22, 1.17], [10.37, 9.32, 5.35], [5.88, 1.83, 5.85], [1.18, 6.24, 2.03]], "Fe": [[8.2, 0.55, 6.28], [9.9, 0.53, 8.7], [2.15, 2.76, 4.74], [1.45, 10.04, 7.16], [8.1, 9.02, 7.45], [1.55, 8.27, 3.54], [3.38, 9.65, 2.72], [5.56, 0.04, 2.14], [3.18, 1.66, 2.76], [9.39, 7.01, 6.08], [8.17, 9.01, 4.78], [9.81, 7.44, 3.7], [1.47, 4.07, 6.45], [2.35, 2.89, 0.31], [4.46, 4.02, 10.21], [1.68, 3.95, 2.57], [5.6, 5.87, 7.11], [0.16, 6.88, 10.02], [4.42, 8.02, 7.46], [6.47, 5.12, 9.33], [5.57, 3.25, 7.77], [5.46, 10.38, 10.23], [0.95, 9.5, 9.94], [0.14, 4.41, 0.36], [2.3, 7.98, 0.81], [3.99, 3.93, 6.08], [8.91, 8.65, 9.93], [10.39, 8.32, 1.52], [8.37, 5.29, 4.58], [3.3, 1.5, 6.57], [9.56, 0.95, 3.76], [7.5, 1.53, 1.56], [10.1, 2.52, 1.86], [0.35, 3.14, 8.57], [7.09, 0.54, 4.07], [9.09, 2.32, 10.12], [8.0, 3.27, 3.13], [4.29, 6.49, 9.59], [9.59, 4.31, 6.63], [9.65, 5.12, 2.49], [1.17, 0.13, 2.06], [3.05, 0.19, 0.42], [5.44, 6.13, 3.33], [7.72, 0.21, 9.71], [8.86, 4.53, 9.05], [0.54, 5.87, 7.82], [5.88, 3.96, 1.82], [8.18, 2.38, 7.86], [6.32, 8.0, 9.32], [2.17, 5.38, 9.86], [6.62, 2.49, 9.89], [1.98, 1.3, 8.67], [10.36, 8.34, 7.93], [0.49, 5.56, 4.73], [8.07, 4.08, 0.84], [8.27, 6.7, 8.19], [2.75, 5.78, 4.32], [6.11, 0.73, 7.9], [4.11, 4.05, 3.63], [10.23, 3.3, 4.31], [0.16, 1.71, 6.36], [1.71, 0.16, 4.5], [2.12, 7.68, 8.6], [8.39, 6.42, 0.38], [7.71, 7.19, 2.8], [4.51, 0.27, 4.49], [5.7, 2.25, 3.39], [6.08, 6.14, 0.95], [8.06, 2.73, 5.4], [3.8, 10.22, 8.2], [1.59, 7.71, 5.97], [3.61, 5.58, 1.46], [3.03, 5.96, 7.02], [6.83, 7.09, 5.42], [2.89, 3.47, 8.28], [5.91, 8.69, 3.62], [5.95, 9.55, 6.11], [8.29, 9.54, 2.41], [4.1, 7.75, 5.02], [4.8, 1.91, 0.97]], "P": [[3.35, 9.59, 6.06], [7.4, 4.56, 6.98], [3.54, 7.4, 2.81], [4.3, 1.79, 9.18], [0.75, 1.35, 0.03], [6.96, 8.5, 0.98], [3.91, 8.67, 9.72]]}}, "density": {"method": "The volume that VASP's r²SCAN gave after the learned potential's quench.", "known_error": "Against 31 measured amorphous metals it was 3% high on average, and its root-mean-square error in a change was 9%.", "g_per_cm3": 7.4}}